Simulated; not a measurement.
{"formula": "ZnAuF6", "space_group": "P2_1/c", "property": "relaxed structure and formation energy", "method": {"name": "r²SCAN", "program": "our DFT code", "known_error": "On oxides and halides in our tests, it missed measured formation enthalpies by 0.07 eV per atom and volumes by 1% on average. Its competing phases and elements may have used one too. Put on one zero, their energies agreed within 0.13 meV per atom in nine of ten, but about one magnetic run in fifty ended in another state."}, "notes": ["A learned potential took the relaxation's first steps, and DFT finished it. No distortion of lower symmetry was looked for, except any that an order of spins or orbitals brings, so the crystal may be unstable against one.", "The values with spin–orbit coupling rest on a further run, with no atom moved and the spins started along c. All the others leave it out. In our tests on six compounds, our DFT code and VASP differed by 0.01 eV per atom on average in the coupling's effect on the formation energy.", "The hull is built from a list of measured and predicted phases of these elements, in the same method. Most of those were relaxed by a learned potential and then loosely by DFT, which in a few left the potential's cell as it was.", "In our tests the cohesive energies of 22 transition metals missed by 0.4 eV per atom on average, and a compound carries its elements' errors in proportion.", "A label such as F1 counts that element's sites, in the structure's order.", "The formation energy is relative to hcp Zn, fcc Au and F₂ molecules.", "Our list of phases has no other structure of this formula, so none was compared.", "Its gap is called direct or indirect in the zone of the magnetic cell, which is twice as large as the crystal's primitive cell and folds its bands.", "r²SCAN can choose the wrong magnetic order, or give one to a crystal that really has none."], "caution": "Some of these results are doubtful; see the notes after them.", "values": {"formation_energy_eV_per_atom": -1.603, "energy_above_hull_meV_per_atom": 55, "cohesive_energy_eV_per_atom": 2.87, "band_gap_eV": 0.81, "gap_is_direct": true, "least_direct_gap_eV": 0.81, "density_g_per_cm3": 5.82, "volume_Å3_per_atom": 13.43, "magnetic_order": "antiferromagnetic", "kind_of_order_is_decided_in_this_method": true, "net_moment_μB_per_formula_unit": 0.0, "formation_energy_with_spin_orbit_eV_per_atom": -1.628, "band_gap_with_spin_orbit_eV": 0.78, "dimensions_of_bonding": 3, "is_polar": false, "nearest_neighbours_Å": {"Zn–F": 1.9, "Au–F": 1.95}, "neighbours": {"Zn": "6 F (2 at 1.90 and 4 at 2.07 Å) [ZnF₆ octahedron]", "Au": "6 F (4 at 1.95 and 2 at 2.15 Å)", "F1": "1 Zn at 1.90 Å and 1 Au at 2.15 Å (Zn–F–Au 137°)", "F2": "1 Au at 1.95 Å and 1 Zn at 2.07 Å (Au–F–Zn 140°)", "F3": "1 Au at 1.95 Å and 1 Zn at 2.07 Å (Au–F–Zn 140°)"}, "shortest_distances_of_other_pairs_Å": {"Zn–Au": 3.77}, "lowest_mixture_of_other_formulas": [{"formula": "ZnAu2F12", "space_group": "C2/c", "share_of_atoms": 0.469, "formation_energy_eV_per_atom": -1.341, "structure_is_by_analogy": true}, {"formula": "ZnAu2F8", "space_group": "P2_1/c", "share_of_atoms": 0.344, "formation_energy_eV_per_atom": -1.582, "structure_is_from": "the Materials Project"}, {"formula": "ZnF2", "space_group": "P4_2/mnm", "share_of_atoms": 0.188, "formation_energy_eV_per_atom": -2.591, "structure_is_from": "the Materials Project"}], "energy_above_that_mixture_meV_per_atom": 55}, "structure": {"cell": {"a": 5.245, "b": 5.422, "c": 9.04, "beta": 123.32}, "sites": [["Zn", "2a", 0, 0, 0], ["Au", "2d", 0.5, 0, 0.5], ["F", "4e", 0.0963, 0.2009, 0.4319], ["F", "4e", 0.2749, 0.6915, 0.4404], ["F", "4e", 0.3783, 0.0433, 0.2552]], "relaxed_in": "r²SCAN", "before_relaxation": {"source": "a calculated one from the Alexandria database", "space_group": "P2_1/c", "cell": {"a": 5.402, "b": 5.518, "c": 9.283, "beta": 123.76}, "sites": [["Zn", "2a", 0, 0, 0], ["Au", "2d", 0.5, 0, 0.5], ["F", "4e", 0.1031, 0.2038, 0.4344], ["F", "4e", 0.2713, 0.6929, 0.4413], ["F", "4e", 0.3753, 0.0402, 0.2551]]}}, "notes_on_the_results": {"notes": ["Through its 6 F, Zn shares corners with 6 Au. Through its 6 F, Au shares corners with 6 Zn.", "Without a U, the gap in r²SCAN of a compound with moments on an open d shell can be several times too narrow."]}, "run_times": {"relaxation_and_ground_state": ["The learned potential PET-MAD, first guess at the structure, which DFT may not use (16 atoms): 11 s on 4 vCPUs (Intel Xeon).", "Our DFT code, r²SCAN single point, 2 runs (16 atoms): 9 s (90 k-points, light settings) and 16 s (48 k-points, spin-polarised) on 4 vCPUs (AMD EPYC).", "Our DFT code, r²SCAN single point, 14 runs (spin-polarised): from 7 s (16 atoms, 90 k-points, light settings) to 36 s (32 atoms, 48 k-points, light settings) on 16 vCPUs (AMD EPYC), summing to 4.1 min.", "Our DFT code, r²SCAN relaxation (16 atoms, 90 k-points, spin-polarised, 8 steps): 26 s on 16 vCPUs (AMD EPYC).", "Our DFT code, r²SCAN single point with band energies, 3 runs (32 atoms, spin-polarised): from 21 s (32 k-points, bands at 14 k-points) to 1.8 min (96 k-points, bands at 174 k-points) on 16 vCPUs (AMD EPYC), summing to 2.7 min.", "Our DFT code, r²SCAN+SOC single point with band energies (32 atoms, 32 k-points, bands at 14 k-points): 6.3 min on 16 vCPUs (AMD EPYC).", "Together these used 3.6 vCPU-hours."]}}